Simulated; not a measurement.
{"step": "N2H4* + O* → NH2NH* + OH*", "covered_by": "O*, 7 in the cell, or 6.2 a nm²", "face": "Mo(110)", "about": "Part of a network of reactions for the thermal atomic layer deposition of Mo on itself. The slab was cut from the crystal at rev-vdW-DF2's lattice (a = 3.149 Å), and is 6.7 Å thick, with its lowest 50% of atoms held. In rev-vdW-DF2's tests of this slab with Cl, CO and an adatom, a finer k-mesh than the energies' moved an energy of adsorption by up to 0.03 eV (1.5%), a wider cell (where the site was the same) by 0.02 eV (0.8%), and more held layers by 0.02 eV (0.9%), where the percentages are of those energies' mean size. ", "method": "Plane-wave PAW DFT in our DFT code. rev-vdW-DF2 made the structures and vibrations, from starts that learned potentials proposed, and r²SCAN+rVV10, optB88-vdW and RPBE are single points on those structures. optB88-vdW is close kin to rev-vdW-DF2, so their agreement shows little. RPBE has no dispersion, so it binds large fragments too weakly, to the slab and to each other. A star marks what is adsorbed. Energies are electronic, with no zero-point energy unless they say so. PET-MAD ran with D3 dispersion. The slab is Mo64, with its lowest 32 atoms held, in a cell of 1.12 nm² by 22.5 Å, with a dipole correction. Its k-mesh is 2×2 shifted for structures and 3×3 for energies, which are extrapolated from a Gaussian smearing of 0.2 eV. Each energy had a search for lower electronic states. rev-vdW-DF2's also tested for a magnet, and the other methods have spin only where it found one. In a bond or a structure the slab's atoms are marked (s) and the layer's (l), and z is from the slab's highest atom under the layer alone. Atoms count as bonded within 1.22 times the sum of their covalent radii plus 0.1 Å, and hollows of different stacking aren't told apart. Wavenumbers are with the slab held still, so by the reduced mass the stretch of a bond to one of its atoms is too low, by up to about half where that atom is much the lighter. The layer is held still too, so the stretch of a heavy atom's bond to one of its light atoms can be several times too low. The layer's copies are spectators, and whatever the equation names is added to them. Every structure has that same count, which stay whole on the slab but are arranged anew, and its energy is taken against the layer alone, as its own search arranged it, which needn't be the lowest way. What is added can squeeze the spectators into the rest of a small cell, which can cost more than on a wide face at this coverage. Only a metal atom that is added, bare or in a complex, may bond to spectators, and not if one of its ligands is their like. Any other bond to one counts as another species, and so as another step. Whether such a layer would form, or last at a process's temperature, isn't tested here. Each reactant and product is at its lowest found, in a cell of its own with the whole layer.", "the_layer_alone_in_rev-vdW-DF2": {"copies_by_their_bonds": {"O to 3 Mo": 7}}, "search": "The learned potential PET-MAD began 18 scans and 40 guesses with the bonds half made, tried tops in 64 further arrangements of the spectators, and refined the lowest. DFT tried 2 of its lowest paths, and a lower one may exist. Moves between sites, of the spectators too, are taken to be faster than the step.", "known_errors": ["Against 15 barriers of small molecules on Ru, Rh, Ir and NiAl, derived from measurements (three are those of functionals that match molecular beams, one of them RPBE), the mean absolute error was 0.41 eV (46% of the mean size) in rev-vdW-DF2, 0.50 (55%) in r²SCAN+rVV10, 0.35 (39%) in optB88-vdW and 0.16 (18%) in RPBE. On average rev-vdW-DF2 put the 7 from the gas 0.56 eV (77%) too low, the 5 splittings on the surface 0.29 eV (31%) too low and the 3 recombinations 0.28 eV (22%) too high. In rev-vdW-DF2, 29 differences between them of over 0.2 eV (0.87 on average) were 58% off, and 86% had the right sign. So rev-vdW-DF2 missed our pass mark (0.2 eV and 25%, with differences under 50% off and 85% right in sign). RPBE met it. Trends between faces are barely tested. No measured case had a halogen, a precursor or a large ligand, or was on Mo or a silicide.", "That check is of clean faces. Among spectators only two values were checked, water's binding among O on Ru and CO's barrier to burning among O on Rh (with 0.44 of a layer, against the measured 0.5), and the mean absolute error was 0.18 eV (20% of the mean size) in rev-vdW-DF2, 0.33 (37%) in r²SCAN+rVV10, 0.18 (21%) in optB88-vdW and 0.27 (30%) in RPBE. These are too few for a pass.", "A lower arrangement may exist. A fragment that is no step's reactant has seldom had such a start.", "Of 161 random states and tops on covered faces, a search twice as long from another seed found one lower by over 0.1 eV for 29 (18%), by 1.12 eV at most, and only a higher one for 25. It found one for 1 of the 2 that had none.", "In 14 random cases with no spin in the narrower cells, VASP's r²SCAN+rVV10 gave the saddles' heights over their two ends within 0.008 eV of this program's on average (1.0% of their mean size), and 0.04 eV at worst."], "outcome": "The top is a saddle that was converged on DFT's forces, with a negative curvature along its mode. DFT relaxations from its two sides gave the structures before and after it. Those could stop at 0.05 eV/Å, so either may be a shelf and no true minimum.", "top_above_the_reactants_eV": {"covered": {"rev-vdW-DF2": 0.8, "r²SCAN+rVV10": 0.84, "optB88-vdW": 0.84, "RPBE": 0.83, "range": "0.04 eV, 5% of their mean size (0.04 eV without RPBE)"}, "clean": {"rev-vdW-DF2": 0.69, "r²SCAN+rVV10": 0.74, "optB88-vdW": 0.7, "RPBE": 0.72}}, "top_above_the_products_eV": {"covered": {"rev-vdW-DF2": 1.33, "r²SCAN+rVV10": 1.43, "optB88-vdW": 1.35, "RPBE": 1.31, "range": "0.12 eV, 9% of their mean size (0.10 eV without RPBE)"}, "clean": {"rev-vdW-DF2": 0.82, "r²SCAN+rVV10": 0.9, "optB88-vdW": 0.83, "RPBE": 0.73}}, "reaction_energy_eV": {"covered": {"rev-vdW-DF2": -0.53, "r²SCAN+rVV10": -0.58, "optB88-vdW": -0.5, "RPBE": -0.48, "range": "0.10 eV, 19% of their mean size (0.08 eV without RPBE)", "signs": "agree"}, "clean": {"rev-vdW-DF2": -0.13, "r²SCAN+rVV10": -0.17, "optB88-vdW": -0.13, "RPBE": -0.02}}, "rise_of_the_top_from_the_clean_face_eV": {"rev-vdW-DF2": 0.51, "r²SCAN+rVV10": 0.48, "optB88-vdW": 0.55, "RPBE": 0.75, "range": "0.27 eV, 47% of their mean size (0.07 eV without RPBE)", "signs": "agree"}, "rates": {"about": "By transition-state theory, at kT/h over the highest in free energy of the top and the two sides, with no tunnelling, diffusion or count of equivalent paths. Where two fragments meet, a constant is per site, and is to be multiplied by both coverages. The adsorbate's atoms vibrate harmonically on a rigid slab, with imaginary modes and those under 50 cm⁻¹ raised to that, which understates the entropy of what is loosely bound. They leave out the layer's own vibrations and the entropy of its arrangements.", "°C": [200, 300, 400], "forward": {"rev-vdW-DF2_zero_point_change_to_the_top_eV": -0.16, "rev-vdW-DF2_prefactor_over_the_top_at_300_°C_per_s": "4.4e+12", "log10_rate_constant_per_s": {"rev-vdW-DF2": [5.7, 7.0, 7.8], "r²SCAN+rVV10": [5.3, 6.6, 7.5], "optB88-vdW": [5.3, 6.6, 7.5], "RPBE": [5.5, 6.7, 7.7], "range": [0.4, 0.4, 0.3], "range_without_RPBE": [0.4, 0.4, 0.3]}}, "backward": {"rev-vdW-DF2_zero_point_change_to_the_top_eV": -0.11, "rev-vdW-DF2_prefactor_over_the_top_at_300_°C_per_s": "6.6e+12", "log10_rate_constant_per_s": {"rev-vdW-DF2": [-0.1, 2.1, 3.7], "r²SCAN+rVV10": [-1.2, 1.3, 3.0], "optB88-vdW": [-0.3, 2.0, 3.6], "RPBE": [0.0, 2.3, 3.9], "range": [1.2, 1.0, 0.9], "range_without_RPBE": [1.1, 0.8, 0.7]}}}, "in_rev-vdW-DF2": {"apart": {"N2H4*": "N to 1 Mo (×2)", "O*": "O to 3 Mo", "NH2NH*": "N to 2 Mo; N to 1 Mo", "OH*": "O to 3 Mo"}, "along_the_path": {"before": {"eV_against_the_top_on_the_structures_mesh": -0.69, "parting_N4–H5_Å": 1.03, "forming_H5–O7_Å": 2.3, "bonded": "N to 1 Mo (×2); O to 3 Mo"}, "top": {"eV_against_the_top_on_the_structures_mesh": 0.0, "parting_N4–H5_Å": 1.39, "forming_H5–O7_Å": 1.21, "bonded": "N to 1 Mo; N to 2 Mo; H to 1 Mo; O to 3 Mo"}, "after": {"eV_against_the_top_on_the_structures_mesh": -0.75, "parting_N4–H5_Å": 3.19, "forming_H5–O7_Å": 0.97, "bonded": "N to 1 Mo; N to 2 Mo; O to 3 Mo"}}, "at_the_top": {"bonds_to_the_slab_Å": {"N1–Mo(s)": [2.29], "N4–Mo(s)": [2.37, 2.39], "H5–Mo(s)": [2.09], "O7–Mo(s)": [2.1, 2.13, 2.21]}, "own_bonds_Å": {"N1–H2": 1.03, "N1–H3": 1.03, "N1–N4": 1.46, "N4–H6": 1.03, "H5–O7": 1.21}, "bader_charge_e": -1.02, "bader_charges_e": {"N1": -0.75, "H2": 0.38, "H3": 0.42, "N4": -0.82, "H5": 0.52, "H6": 0.36, "O7": -1.13}, "work_function_eV": {"the_layer_alone": 5.21, "with_it": 4.33}, "wavenumbers_cm-1": "1281i 189 218 282 328 332 396 494 550 600 753 887 1092 1209 1292 1335 1541 1553 3256 3286 3361", "to_the_nearest_spectators_Å": ["H3–O(l) 2.05", "O7–O(l) 2.80", "O7–O(l) 2.89"], "structure_Å": "N1 0.00 0.00 2.08; H2 0.59 -0.46 2.78; H3 -0.98 0.02 2.41; N4 0.43 1.38 1.84; H5 1.81 1.21 1.83; H6 0.19 1.98 2.65; O7 2.87 0.96 1.31; Mo(s) 0.02 -0.84 -0.05; Mo(s) -0.99 1.92 0.02; Mo(s) 1.66 1.89 -0.14; Mo(s) 2.61 -0.69 -0.02; Mo(s) 4.38 1.87 -0.01; O(l) -2.37 0.83 1.15; O(l) 3.94 -1.63 1.20; O(l) 5.75 0.90 1.14"}}, "run_times": ["a search for a fragment's layers with the learned potential PET-MAD (89 atoms): 1,288 s on 16 vCPUs (AMD EPYC).", "anneals by molecular dynamics, and relaxations with a learned potential, and not DFT (71 atoms): 128 s on one shared H100.", "relaxations with a learned potential, and not DFT (71 atoms): 1 s on one shared H100.", "rev-vdW-DF2 relaxation of a slab in our DFT code, 4 runs (71 atoms): 40 to 54 s each on 16 vCPUs (AMD EPYC).", "rev-vdW-DF2 single point on a slab in our DFT code, with a search for lower electronic states, 3 runs (71 to 78 atoms): 17 to 533 s each on 16 vCPUs (AMD EPYC, Intel Xeon).", "a search for a fragment's poses with the learned potential PET-MAD (70 atoms): 176 s on 16 vCPUs (AMD EPYC).", "a search for a step's saddles with the learned potential PET-MAD, 2 runs (71 to 78 atoms): 411 to 1,082 s each on 16 vCPUs (AMD EPYC).", "a search for a fragment's poses among spectators with the learned potential PET-MAD (77 atoms): 263 s on 16 vCPUs (AMD EPYC).", "rev-vdW-DF2 search for a saddle and its ends in our DFT code, with the learned potential PET-MAD choosing the steps (78 atoms): 853 s on 16 vCPUs (Intel Xeon).", "r²SCAN+rVV10 single point on a slab in our DFT code, with a search for lower electronic states, 2 runs (71 to 78 atoms): 104 to 126 s each on 16 vCPUs (AMD EPYC).", "optB88-vdW single point on a slab in our DFT code, with a search for lower electronic states, 2 runs (71 to 78 atoms): 49 to 164 s each on 16 vCPUs (AMD EPYC, Intel Xeon).", "RPBE single point on a slab in our DFT code, with a search for lower electronic states, 2 runs (71 to 78 atoms): 34 to 39 s each on 16 vCPUs (AMD EPYC).", "rev-vdW-DF2 force constants of an adsorbate by finite differences in our DFT code, 2 runs (78 atoms): 582 to 774 s each on 16 vCPUs (Intel Xeon)."]}